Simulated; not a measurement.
{"formula": "C4H10AuO2PSe2", "space_group": "Iba2", "property": "orbital make-up of the electronic states", "method": {"name": "r²SCAN+rVV10, with Löwdin's projections of the states", "program": "our DFT code", "known_error": "In our tests on 61 crystals, our DFT code and VASP agreed within 0.05 eV on a centre and 1 point on a share nine times in ten, but another choice of orbitals often changes a share by 10 to 60% of itself, and typically moves a centre by 0.1 eV, or by 0.3 for an early metal's d and 0.7 for a metal's p."}, "notes": ["Our DFT code projects the states on free atoms' orbitals, made orthogonal by Löwdin's method, and our own script averages over energy, so counts and shares are approximate.", "A shell's centre is the mean energy of the middle 80% of its filled states, over all its element's atoms, and its marks are the means around their 10% and 90% points. Its count includes its share of the bonds, so a formally empty shell has one too.", "Energies are from the valence-band top, and states are counted down to −12 eV. A shell may have gaps between its marks, so its centre is a mean and needn't be a level. Weight in a distant band can pull a mark far out, and the centre too.", "The shares of the highest filled and the lowest empty state are means over any states that are degenerate with them. Those within 0.3 eV can differ, since a flatter band nearby can outweigh that state.", "These states are calculated without spin–orbit coupling, which would split Au 5d and Se 4p.", "The remaining notes are on the crystal's structure and ground state.", "In our tests on compounds of Rh, Ir, Pd, Pt or Au with oxygen or a halogen, the gap in r²SCAN+rVV10 was typically 30 to 50% narrower than HSE06's, which may itself be too wide.", "With spin–orbit coupling a gap in r²SCAN+rVV10 is usually too narrow, so it needn't be nearer the real one than the gap without."], "caution": "Some of these results are doubtful; see the notes after them.", "structure": {"cell": {"a": 8.687, "b": 18.321, "c": 11.77}, "sites": [["Au", "4a", 0, 0, -0.0004], ["Au", "4a", 0, 0, 0.2485], ["H", "8c", -0.0048, 0.3895, 0.2913], ["H", "8c", 0.0019, 0.2186, 0.5831], ["H", "8c", 0.0122, 0.1508, 0.9753], ["H", "8c", 0.0638, 0.274, 0.3986], ["H", "8c", 0.0585, 0.4481, 0.1799], ["H", "8c", 0.1127, 0.3103, 0.9475], ["H", "8c", 0.1115, 0.2428, 0.8388], ["H", "8c", 0.1847, 0.2942, 0.219], ["H", "8c", 0.2528, 0.3592, 0.1186], ["H", "8c", 0.224, 0.1241, 0.7655], ["C", "8c", 0.047, 0.3913, 0.2069], ["C", "8c", 0.06, 0.2024, 0.0065], ["C", "8c", 0.056, 0.2609, 0.917], ["C", "8c", 0.1991, 0.3524, 0.2018], ["P", "8c", 0.2266, 0.3799, 0.6049], ["O", "8c", 0.0562, 0.3538, 0.6283], ["O", "8c", 0.2204, 0.1907, 0.0376], ["Se", "8c", 0.1494, 0.1116, 0.2657], ["Se", "8c", 0.2237, 0.4752, 0.4935]], "relaxed_in": "r²SCAN+rVV10", "starting_structure": "a measured one from the Crystallography Open Database"}, "values": {"filled_shells": {"Au 5d": {"electrons_per_atom": 9.6, "centre_eV": -3.6, "lower_mark_eV": -5.1, "upper_mark_eV": -2.1}, "H 1s": {"electrons_per_atom": 0.7, "centre_eV": -6.2, "lower_mark_eV": -10.8, "upper_mark_eV": -3.9}, "C 2p": {"electrons_per_atom": 3.0, "centre_eV": -6.28, "lower_mark_eV": -9.3, "upper_mark_eV": -4.2}, "P 3p": {"electrons_per_atom": 1.5, "centre_eV": -6.66, "lower_mark_eV": -9.2, "upper_mark_eV": -2.9}, "O 2p": {"electrons_per_atom": 4.4, "centre_eV": -6.03, "lower_mark_eV": -9.6, "upper_mark_eV": -3.3}, "Se 4p": {"electrons_per_atom": 4.5, "centre_eV": -3.1, "lower_mark_eV": -6.6, "upper_mark_eV": -1.4}}, "shares_within_0.3_eV_of_the_valence_band_top_percent": {"Au 5d": 52, "Se 4p": 31, "O 2p": 1, "P 3p": 1, "the rest": 15}, "shares_within_0.3_eV_of_the_conduction_band_bottom_percent": {"Se 4p": 40, "P 3p": 12, "Au 5d": 4, "O 2p": 2, "C 2p": 1, "H 1s": 1, "the rest": 40}, "shares_of_the_highest_filled_state_percent": {"Au 5d": 53, "Se 4p": 31, "O 2p": 1, "P 3p": 1, "the rest": 14}, "shares_of_the_lowest_empty_state_percent": {"Se 4p": 39, "P 3p": 9, "O 2p": 2, "Au 5d": 1, "H 1s": 1, "C 2p": 1, "the rest": 47}}, "ground_state": {"method": "r²SCAN+rVV10", "program": "our DFT code", "energy_above_hull_meV_per_atom": 108, "magnetic_order": "none"}, "notes_on_the_results": {"notes": ["What a shell has below the lowest energy that is counted, as in the 2s bands of N, O and F, is left out, so its count can be short. That limit may run through a band here, so the marks and centres of H 1s may depend on it.", "The rest of the states lies in shells that aren't named, such as most elements' outer s, or in no orbital, as between the atoms. At the conduction-band bottom it is so large that the named shells are a poor description. Most metals' empty p shells aren't projected on, so their neighbours' counts and shares take in part of that weight.", "The remaining notes are on the crystal's structure and ground state.", "Its volume ends 7% smaller than in the measured structure from which it began. The calculation leaves out thermal and zero-point expansion.", "The ground state's band edges weren't searched for again with spin–orbit coupling, so its gap with that may be too wide."]}, "run_times": {"this_property": ["Our DFT code, r²SCAN+rVV10 single point with density of states (80 atoms, 4×4×4 k-mesh, 7×7×7 k-mesh for the density of states): 7.6 min on 16 vCPUs (AMD EPYC)."]}}